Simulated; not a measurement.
{"formula": "Sr3GdRhO6", "space_group": "R-3c", "property": "electric field gradients and quadrupole couplings", "method": {"name": "r²SCAN", "program": "dft", "known_error": "In our tests on 74 crystals, none a known magnet or with a U, 83 quadrupole couplings lay typically 10% from the measured ones, but small ones can be far off, and in four salts with nearly degenerate d orbitals Fe's Mössbauer splittings were mostly 1.6 to 3 times too large."}, "notes": ["The gradients are for atoms at rest. Vzz is the tensor's principal value of largest size. A coupling is the size of eQVzz/h, for the isotope's tabulated quadrupole moment Q (Stone, IAEA, INDC(NDS)-0833, 2021).", "Spin–orbit coupling is left out, which can move the gradients at and beside Gd. In our tests it moved some heavy elements' by next to nothing, and Bi's in Bi₂Se₃ by over half.", "The gradient at Gd is less sure than the known error says: in our tests on three metals, Gd's was 0.4 to 1.6 times the measured one.", "The gradients are those of the magnetic state, whose order, uneven filling of the orbitals or slight distortion can give a site a gradient or an asymmetry that the structure's symmetry forbids. Where it makes a site's atoms differ, the largest is given. An NQR line leaves out the hyperfine field of that order, which would split it.", "The remaining notes are on the crystal's structure and ground state.", "The gap in r²SCAN is typically 20 to 30% too narrow, by our tests.", "r²SCAN can choose the wrong magnetic order, or give one to a crystal that really has none."], "caution": "The crystal's structure or ground state is in some doubt; see the notes after the results.", "structure": {"cell": {"a": 9.793, "c": 11.413}, "sites": [["Sr", "18e", 0.3697, 0, 0.25], ["Gd", "6a", 0, 0, 0.25], ["Rh", "6b", 0, 0, 0], ["O", "36f", 0.0231, 0.1805, 0.3896]], "relaxed_in": "r²SCAN", "starting_structure": "a calculated one from the Materials Project"}, "values": {"sites": {"Sr": {"Vzz_1e21_V_per_m2": 4.46, "asymmetry": 0.76, "isotope": "87Sr", "quadrupole_coupling_size_MHz": 32.9, "highest_NQR_line_MHz": 5.22}, "Gd": {"Vzz_1e21_V_per_m2": -35.8, "asymmetry": 0.0, "isotope": "155Gd", "quadrupole_coupling_size_MHz": 1100, "highest_NQR_line_MHz": 550}, "Rh": {"Vzz_1e21_V_per_m2": 3.14, "asymmetry": 0.0}, "O": {"Vzz_1e21_V_per_m2": 8.17, "asymmetry": 0.18, "Vzz_axis": "towards a neighbouring Rh", "isotope": "17O", "quadrupole_coupling_size_MHz": 5.06, "highest_NQR_line_MHz": 1.51}}}, "ground_state": {"method": "r²SCAN", "program": "dft", "energy_above_hull_meV_per_atom": 0, "magnetic_order": "ferromagnetic", "kind_of_order_is_decided_in_this_method": false}, "notes_on_the_results": {"notes": ["By Löwdin's projections, O's p orbital along the axis of Vzz holds 1.52 electrons, and the two across it 1.71 each on average. These counts move charge from anions to cations, so they compare only between sites with like neighbours, and to about 0.03 electron. In our tests an imbalance of under 0.2 electron followed the gradient poorly.", "The remaining notes are on the crystal's structure and ground state.", "The magnetic order is undecided, since the lowest states are too close to rank with confidence.", "The gap depends on the order: in r²SCAN and on the same k-points, another state, with opposed spins and no net moment, has a gap that is 0.05 eV wider."]}, "run_times": {"this_property": ["r²SCAN single point with electric field gradients (22 atoms, 128 k-points, spin-polarised): 31 s on 16 vCPUs (AMD EPYC).", "r²SCAN single point (22 atoms, 128 k-points, spin-polarised): 30 s on 16 vCPUs (AMD EPYC).", "Together these used 16 vCPU-minutes."]}}